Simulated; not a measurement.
{"formula": "Ba3PdIn3Sn2", "space_group": "P-62m", "property": "plasma frequency and Fermi velocity", "method": {"name": "r²SCAN", "program": "The DFT code and BoltzTraP2 26.3.1", "known_error": "In our tests on 28 metals, its plasma frequencies missed the measured ones by 13% in the median and were mostly too high, most of all in the magnets Fe and FeSn, at 1.7 and 2.6 times the measured."}, "notes": ["BoltzTraP2 interpolated the bands from 70 irreducible k-points. The sums over the Fermi surface are at 300 K, without spin–orbit coupling. The plasma frequency is Drude's, unscreened. All electrons are taken to have one mean free path λ, which isn't calculated. Correlations that make electrons heavier are left out."], "values": {"plasma_frequency_eV": 2.87, "rms_fermi_velocity_1e5_m_per_s": 4.23, "resistivity_times_mean_free_path_1e-16_ohm_m2": 27.9, "lowest_plasma_frequency_eV": 2.41, "highest_plasma_frequency_eV": 3.08, "resistivity_times_mean_free_path_along_best_axis_1e-16_ohm_m2": 24.9, "resistivity_times_mean_free_path_along_worst_axis_1e-16_ohm_m2": 36.9}, "structure": {"cell": {"a": 8, "c": 5.078}, "sites": [["Ba", "3f", 0.4028, 0, 0], ["Pd", "1a", 0, 0, 0], ["In", "3g", 0.7745, 0, 0.5], ["Sn", "2d", "1/3", "2/3", 0.5]], "relaxed_in": "r²SCAN", "starting_structure": "a calculated one from the Alexandria database"}, "ground_state": {"method": "r²SCAN", "program": "dft", "energy_above_hull_meV_per_atom": 103, "magnetic_order": "none"}, "notes_on_the_results": {"notes": ["The plasma frequency is 3.08 eV in the ab plane and 2.41 along c, with a root mean square of 2.87. On their own k-mesh, these sums have 0.55 states per eV and atom at the Fermi level.", "The resistivity times λ is 24.9 × 10⁻¹⁶ Ω m² in the ab plane and 36.9 along c, with a harmonic mean of 27.9."]}, "run_times": {"this_property": ["r²SCAN single point with band energies, 2 runs (9 atoms, 200 k-points): 50 s (bands at 70 k-points) and 65 s (bands at 35 k-points) on 4 vCPUs (Intel Xeon).", "r²SCAN single point with band energies (9 atoms, 200 k-points, bands at 320 k-points): 32 s on 16 vCPUs (AMD EPYC).", "BoltzTraP2, band interpolation and Boltzmann transport, 2 runs (9 atoms, 6 bands): 5 s (70 irreducible k-points) and 6 s (35 irreducible k-points) on 4 vCPUs (AMD EPYC).", "Together these used 17 vCPU-minutes."]}}